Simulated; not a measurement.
{"formula": "CuMg14ZnO16", "space_group": "Pmmm", "property": "relaxed structure and formation energy", "method": {"name": "r²SCAN+U (U = 3 eV on Cu)", "program": "dft", "known_error": "On oxides, oxysalts and halides of mono- and divalent Cu in our tests, each left out of the fit of its elements' energies, it missed measured formation enthalpies by 0.02 eV per atom on average. Its competing phases and elements may have used any of our builds. Put on one zero, their energies agreed within 0.13 meV per atom in nine of ten, but about one magnetic run in fifty ended in another state."}, "notes": ["A learned potential took the relaxation's first steps, and DFT finished it. No distortion of lower symmetry was looked for, except any that an order of spins or orbitals brings, so the crystal may be unstable against one.", "The hull is built from a list of measured and predicted phases of these elements, in the same method. Most of those were relaxed by a learned potential and then loosely by DFT, which in a few left the potential's cell as it was.", "The energies of the metals with a U, and of O₂, F₂ and Cl₂, each have a shift that is fitted to measured formation enthalpies.", "A label such as Mg1 counts that element's sites, in the structure's order.", "In our tests on ten oxides and oxychlorides of divalent Cu, the gap in r²SCAN with a U missed measured ones by 0.4 eV on average, and was from 1.0 too narrow to 0.4 too wide.", "r²SCAN+U can choose the wrong magnetic order, or give one to a crystal that really has none.", "With a U, an order of the d orbitals can distort a crystal far more than it really does."], "caution": "Some of these results are doubtful; see the notes after them.", "structure": {"cell": {"a": 4.206, "b": 8.353, "c": 8.501}, "sites": [["Cu", "1a", 0, 0, 0], ["Mg", "1c", 0, 0, 0.5], ["Mg", "1e", 0, 0.5, 0], ["Mg", "2o", 0.5, 0.2475, 0], ["Mg", "2p", 0.5, 0.25, 0.5], ["Mg", "2s", 0.5, 0, 0.2511], ["Mg", "2t", 0.5, 0.5, 0.2497], ["Mg", "4u", 0, 0.2479, 0.2511], ["Zn", "1g", 0, 0.5, 0.5], ["O", "1b", 0.5, 0, 0], ["O", "1d", 0.5, 0, 0.5], ["O", "1f", 0.5, 0.5, 0], ["O", "1h", 0.5, 0.5, 0.5], ["O", "2m", 0, 0.2435, 0], ["O", "2n", 0, 0.2503, 0.5], ["O", "2q", 0, 0, 0.2604], ["O", "2r", 0, 0.5, 0.2434], ["O", "4v", 0.5, 0.2502, 0.2495]], "relaxed_in": "r²SCAN+U (U = 3 eV on Cu)", "before_relaxation": {"source": "a calculated one from the Alexandria database", "space_group": "P4/mmm", "cell": {"a": 8.528, "c": 4.256}, "sites": [["Cu", "1a", 0, 0, 0], ["Mg", "2f", 0, 0.5, 0], ["Mg", "4j", 0.2493, 0.2493, 0], ["Mg", "4m", 0.249, 0, 0.5], ["Mg", "4o", 0.2498, 0.5, 0.5], ["Zn", "1c", 0.5, 0.5, 0], ["O", "1b", 0, 0, 0.5], ["O", "1d", 0.5, 0.5, 0.5], ["O", "2e", 0, 0.5, 0.5], ["O", "4k", 0.2498, 0.2498, 0.5], ["O", "4l", 0.2529, 0, 0], ["O", "4n", 0.2465, 0.5, 0]]}}, "values": {"formation_energy_eV_per_atom": -2.806, "energy_above_hull_meV_per_atom": 18, "band_gap_eV": 1.47, "density_g_per_cm3": 4.03, "volume_Å3_per_atom": 9.33, "magnetic_order": "antiferromagnetic", "kind_of_order_is_decided_in_this_method": true, "net_moment_μB_per_formula_unit": 0.0, "dimensions_of_bonding": 3, "is_polar": false, "nearest_neighbours_Å": {"Cu–O": 2.03, "Mg–O": 2.04, "Zn–O": 2.09}, "neighbours": {"Cu": "6 O (2 at 2.03, 2 at 2.10 and 2 at 2.21 Å) [CuO₆ octahedron]", "Mg1": "6 O (2 at 2.04, 2 at 2.09 and 2 at 2.10 Å) [MgO₆ octahedron]", "Mg2, Mg3, Mg4, Mg5, Mg6 and Mg7": "6 O at 2.07 to 2.14 Å [MgO₆ octahedron]", "Zn": "6 O (2 at 2.09, 2 at 2.10 and 2 at 2.18 Å) [ZnO₆ octahedron]", "O1": "4 Mg (2 at 2.07 and 2 at 2.13 Å) and 2 Cu at 2.10 Å", "O2, O3 and O9": "6 Mg at 2.09 to 2.13 Å", "O4": "4 Mg (2 at 2.09 and 2 at 2.13 Å) and 2 Zn at 2.10 Å", "O5": "1 Cu at 2.03 Å and 5 Mg (2 at 2.10, 2 at 2.13 and 1 at 2.14 Å)", "O6 and O8": "1 Zn at 2.09 to 2.18 Å and 5 Mg at 2.07 to 2.12 Å", "O7": "5 Mg (1 at 2.04, 2 at 2.07 and 2 at 2.10 Å) and 1 Cu at 2.21 Å"}, "shortest_distances_of_other_pairs_Å": {"Cu–Mg": 2.95, "Mg–Mg": 2.95, "Mg–Zn": 2.96}, "lowest_mixture_of_other_formulas": [{"formula": "MgO", "space_group": "Fm-3m", "share_of_atoms": 0.875, "formation_energy_eV_per_atom": -3.047, "structure_is_from": "the Materials Project"}, {"formula": "CuO", "space_group": "C2/c", "share_of_atoms": 0.062, "formation_energy_eV_per_atom": -0.813, "structure_is_from": "the Materials Project"}, {"formula": "ZnO", "space_group": "P6_3mc", "share_of_atoms": 0.062, "formation_energy_eV_per_atom": -1.71, "structure_is_from": "the Materials Project"}], "energy_above_that_mixture_meV_per_atom": 18}, "notes_on_the_results": {"notes": ["The crystal's relaxation began in space group P4/mmm with 32 atoms in the primitive cell, and didn't keep that symmetry.", "Through its 6 O, Cu shares edges with 12 Mg, and corners with 2 Cu (Cu–O–Cu 180°) and 4 Mg. Through its 6 O, each Mg shares edges with 0 to 2 Cu, 10 to 12 Mg and 0 to 2 Zn, and corners with 0 to 2 Cu, 2 to 6 Mg (Mg–O–Mg 176 to 180°) and 0 to 2 Zn. Through its 6 O, Zn shares edges with 12 Mg, and corners with 4 Mg and 2 Zn (Zn–O–Zn 180°).", "The formation energy is relative to Cu's fitted energy, hcp Mg, hcp Zn and O₂'s fitted energy.", "Occupations of the d shells' natural orbitals, out of 1 for each spin, with U = 3 eV on Cu: Cu, majority 1.00 × 3, 0.99 × 2 and minority 1.00 × 4, 0.34.", "The electrons with a U may settle in several states, and this is the lowest that a search found in this cell. The orbitals with a U have less symmetry than the starting structure, and the atoms were free to follow.", "Whether the band gap is direct is left open, since the calculated cell, of 64 atoms, is nearly 32 copies of a smaller one, whose bands it folds together."]}, "run_times": {"relaxation_and_ground_state": ["The learned potential PET-MAD, first guess at the structure, which DFT may not use (32 atoms): 13 s on 4 vCPUs (AMD EPYC).", "r²SCAN+U single point, 6 runs (32 atoms, 32 k-points): from 16 s (light settings) to 35 s (spin-polarised) on 4 vCPUs (AMD EPYC), summing to 2.7 min.", "r²SCAN+U single point, 12 runs (spin-polarised): from 10 s (32 atoms, 54 k-points, light settings) to 41 s (64 atoms, 96 k-points) on 16 vCPUs (AMD EPYC), summing to 3.5 min.", "r²SCAN+U search for the lowest filling of the orbitals, 3 runs (spin-polarised, light settings): from 49 s (64 atoms, 6 k-points) to 5.3 min (32 atoms, 8 k-points) on 4 vCPUs (AMD EPYC), summing to 7.6 min.", "r²SCAN+U relaxation, 6 runs (spin-polarised): from 24 s (32 atoms, 32 k-points, 5 steps) to 37 s (64 atoms, 16 k-points, 7 steps) on 16 vCPUs (AMD EPYC), summing to 3.0 min.", "r²SCAN+U single point with band energies, 3 runs (64 atoms, 96 k-points, spin-polarised): from 36 s (bands at 11 k-points) to 76 s (bands at 46 k-points) on 16 vCPUs (AMD EPYC), summing to 2.9 min.", "Together these used 3.2 vCPU-hours."]}}